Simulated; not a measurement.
{"formula": "KLiCu2Se2", "space_group": "P-3m1", "property": "refractive index and optical absorption", "method": {"name": "r²SCAN by independent particles, moved to HSE06's gap, without excitons, local fields, phonons or spin–orbit coupling", "program": "dft", "known_error": "In our tests on 54 crystals with direct gaps over 1.2 eV, it missed the refractive index measured below the gap by 3% on average, while Abbe numbers were about a quarter too high, and absorption near the edge was often only half the measured."}, "notes": ["The onsets share the error of HSE06's gap. In our tests on 80 compounds of Cu or Ag, HSE06 missed the measured gap by 0.35 eV on average, and was usually too narrow.", "The remaining notes are on the crystal's structure and ground state.", "r²SCAN puts Cu's and Ag's filled d levels too high, so such a compound's gap is typically 0.6 to 1.1 eV too narrow, and can close."], "structure": {"cell": {"a": 4.124, "c": 8.067}, "sites": [["K", "1a", 0, 0, 0], ["Li", "1b", 0, 0, 0.5], ["Cu", "2d", "1/3", "2/3", 0.327], ["Se", "2d", "1/3", "2/3", 0.7093]], "relaxed_in": "r²SCAN", "starting_structure": "a calculated one from the Alexandria database"}, "values": {"refractive_index_at_long_wavelengths": 2.55, "electronic_permittivity": 6.5, "refractive_index_at_589_nm": 2.87, "refractive_index_at_589_nm_by_polarisation": {"across c": 3.06, "along c": 2.45}, "birefringence_at_long_wavelengths": 0.368, "birefringence_at_589_nm": 0.613, "abbe_number": null, "onset_of_direct_absorption_at_1_per_μm_eV": 1.51, "onset_above_band_gap_eV": 0.02, "onset_of_direct_absorption_at_10_per_μm_eV": 2.29, "direct_absorption_at_589_nm_per_μm": 4.7, "efficiency_of_an_ideal_solar_cell_0.5_μm_thick_by_direct_absorption_percent": 31.0}, "ground_state": {"method": "r²SCAN", "program": "dft", "energy_above_hull_meV_per_atom": 73, "magnetic_order": "none"}, "notes_on_the_results": {"notes": ["Every transition is moved up by 0.69 eV, which makes the least direct gap 1.49 eV, as in HSE06. That is also its band gap.", "The transition across r²SCAN's least direct gap, at Γ, is allowed: its Kane energy 2|p|²/m is 3.99 eV, as a mean over polarisations (6.0 across c and 0.00 along c). That is summed over the 2 transitions within about 0.03 eV of the lowest.", "Some polarisation reaches 1 per μm at 1.50 eV, and at 2.72 eV all of them do, a spread of 1.22 eV. By axis, it is first reached at 1.50 eV across c and 2.72 eV along c.", "Up to 8 eV, the mean ε₂, smoothed by 0.1 eV, has peaks of 2.7 at 2.5 eV, 8.3 at 4.9 eV and 8.7 at 7.3 eV.", "Light of 589 nm lies above the direct gap, so the index there is the real part of a complex one, which we haven't tested and which can change fast with the wavelength. The mean index doesn't rise from 656 nm to 486, where it is 2.77 and 2.67, so it has no Abbe number.", "Sunlight (AM1.5G) offers 29.2 mA/cm² above the band gap of 1.49 eV, of which a film 500 nm thick on a mirror, with no reflection at its front, absorbs 28.2. With only the radiative loss of a perfect absorber with that gap, a film's efficiency would be 31.0%."]}, "run_times": {"this_property": ["HSE06 single point (6 atoms, 196 k-points): 18 s on 16 vCPUs (Intel Xeon).", "r²SCAN single point with independent-particle optics (6 atoms, 375 k-points, 65 bands, k·p interpolation between the k-points): 41 s on 4 vCPUs (Intel Xeon).", "r²SCAN single point with independent-particle optics (6 atoms, 375 k-points, 1 k-point for the optics, 10 empty bands): 19 s on 4 vCPUs (Intel Xeon).", "Together these used 8.8 vCPU-minutes."]}}